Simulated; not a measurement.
{"what": "The passage of one Co atom through graphene with a divacancy whose 4 rim atoms are replaced by N.", "series": ["Metals through graphene with a divacancy whose 4 rim atoms are replaced by N (the metal changes)", "Co through openings in graphene (the opening changes)"], "method": "Plane-wave PAW DFT in our DFT code, with a smooth cutoff about 510 eV, Gaussian smearing of 0.05 eV, a dipole correction and a search for lower electronic states at each minimum and top. Structures, and every value that names no other method, are from r²SCAN+rVV10 on a shifted 2×2 k-mesh, at its own lattice constant. The values of HSE06+rVV10, rev-vdW-DF2, RPBE are single points at those structures, and not their own minima or saddles. HSE06's rVV10 has our DFT code's own fitted damping. RPBE has no dispersion. Each value under energies includes the change that r²SCAN+rVV10 gave on a shifted 4×4 k-mesh. The periodic cell is neutral, with one guest, and the sheet free-standing, with no substrate, metal film or field. Energies are static, with no zero-point or thermal terms, and with collinear spin and no spin–orbit coupling.", "search": "The learned potential PET-MAD-S 1.6 proposed the structures: it dropped the atom on up to ten spots of each face (or of one, where they're alike) and put it at 16 random places in the sheet, all within 2.5 Å of the defect's middle. The minima and tops given here were then relaxed in r²SCAN+rVV10, with every atom free and the cell fixed, the tops by a climbing elastic band. The atom was also dropped into the widest channel in r²SCAN+rVV10 itself. The path is the lowest over all those hops, which may be joined through copies by symmetry. Hops that looked far lower than the highest weren't climbed. No path was tried on which the atom stays behind in place of one of the sheet's, so a lower route may exist.", "lab_check": "The barriers are unchecked, as we found no measured one for a metal's passage through a known opening. Against related measurements, mostly on supported sheets or bulk crystals, r²SCAN+rVV10 missed two of our marks. Taking a top under the free atom's energy plus 0.3 eV as passable, it gave 4 of 5 reported outcomes (3 of them inferred with DFT's help), but not the only one that was blocked, Au at bilayer silica. For K on graphene it gave a binding 46% (0.46 eV) stronger, and a height just over 7% lower, than those on graphite, against marks of 25% and 7%. It met our marks on 6 bond lengths in graphene's holes (1.2% off on average; 4 are EXAFS fits of N-doped carbon powders) and on adatoms' sites and magnetism (5 of 6 right, but not Co's site).", "known_errors": "The search can miss a lower path or minimum. A second one, with other random starts and twice the effort, moved 5 of 58 random cases' barriers by over 0.1 eV: one down by 0.4 eV (53%), and four up by 8 to 14%. Another learned potential led DFT to a barrier over 0.1 eV lower in 2 of 27 (by 4 to 5%), and to such a deeper minimum in 1 of 28 (by 7% of its binding). Cells about twice as large moved 10 barriers by 0.05 eV on average (1.5% of their mean, but 45% of the smallest), and their binding energies by up to 7%, though the cases that depend most on the k-mesh weren't among them. In 4 cases VASP, on the same structures, differed by up to 0.02 eV in the barrier (at most 8%) and up to 0.13 eV in the binding energy (29% of that one).", "definitions": "A minimum counts if the guest has pulled none of the sheet's atoms from its place and lies within 3.3 Å of the defect's axis, or else only where no other was found. A landing is the lowest such one that an atom dropped from that side relaxed into, which can lie within the sheet, or at which the proposed paths stopped at over 0.5 Å from the middle on that side, if the way from there has the same top. A barrier is the path's top over that landing, so it leaves out the energy to get away again afterwards. The binding energy is the free atom's and the empty sheet's, less that of the deepest minimum that counts, which needn't lie on the path. A height is over the sheet's middle plane, as that lies about the atom. The solid metal is hcp Co.", "empty_sheet": {"cell": "C66N4", "unstrained_lattice_constant_A": 2.455, "faces_are_alike": true, "widest_straight_channel_radius_to_the_nuclei_A": 1.92, "buckling_A": 0.3, "cell_moment_muB": {"r²SCAN+rVV10": 0.0, "HSE06+rVV10": 0.0, "rev-vdW-DF2": 0.0, "RPBE": 0.0}, "work_function_of_the_upper_face_eV": 4.51, "about": "This is the lowest form that was found from starts near the plain cut. One whose atoms have hopped to other sites could be lower.", "largest_move_as_the_opening_relaxed_A": 0.17}, "free_atom_moment_muB": {"r²SCAN+rVV10": 3.0, "HSE06+rVV10": 3.0, "rev-vdW-DF2": 3.0, "RPBE": 3.0}, "outcome": "From above the atom relaxes as far as it does from below, so no barrier was found on the way in. What holds it back is the depth of its minimum. In r²SCAN+rVV10 the opening holds the atom 6.9 eV more tightly than the perfect sheet does, so getting away costs more than passing.", "energies": {"barrier_from_above_eV": {"r²SCAN+rVV10": 0.0}, "binding_energy_eV": {"r²SCAN+rVV10": 7.69, "HSE06+rVV10": 7.0, "rev-vdW-DF2": 7.78, "RPBE": 6.65}, "deepest_minimum_over_the_solid_metal_eV": {"r²SCAN+rVV10": -2.79}, "deepest_minimum_over_an_adatom_on_the_perfect_sheet_eV": {"r²SCAN+rVV10": -6.86, "HSE06+rVV10": -6.73, "rev-vdW-DF2": -7.0, "RPBE": -6.51}}, "agreement": {"binding_energy": "The 4 functionals span 1.13 eV (15% of r²SCAN+rVV10's value), and agree on the sign."}, "landing_from_above": {"height_A": -0.0, "nearest_neighbours_A": {"N": [1.88, 1.88, 1.88, 1.88]}, "guest_hirshfeld_moment_muB": 1.01, "guest_bader_charge_e": 1.1, "largest_move_of_a_sheet_atom_A": 0.17, "cell_moment_muB": {"r²SCAN+rVV10": 1.0, "HSE06+rVV10": 1.0, "rev-vdW-DF2": 1.0, "RPBE": 1.0}, "work_function_of_the_upper_face_eV": 4.19}, "structures": {"about": "Cartesian positions in Å, from r²SCAN+rVV10, of the guest and of 24 of the sheet's atoms about its way.", "cell": [[14.728, 0.0, 0.0], [-7.364, 12.755, 0.0], [0.0, 0.0, 14.0]], "empty": ["C -1.75 2.47 -0.07", "N -0.57 1.83 -0.15", "C -1.82 3.90 -0.04", "C 1.82 -3.90 0.04", "N 0.57 -1.83 0.15", "C 1.75 -2.47 0.06", "N 1.87 0.43 -0.15", "C 3.02 -0.27 -0.07", "C 0.58 2.49 -0.12", "C 1.87 1.75 -0.12", "C -0.60 4.62 -0.04", "C 0.62 3.91 -0.06", "C 2.99 -1.72 0.00", "C 4.29 0.38 -0.04", "C 3.08 2.50 -0.06", "C -4.29 -0.38 0.04", "C -3.08 -2.50 0.06", "C -3.02 0.27 0.06", "N -1.87 -0.43 0.15", "C -2.99 1.72 0.00", "C -0.62 -3.91 0.06", "C 0.60 -4.62 0.04", "C -1.87 -1.75 0.12", "C -0.58 -2.49 0.12"], "landing_from_above": ["Co 0.00 0.00 0.00", "C -1.73 2.44 0.01", "N -0.51 1.81 0.00", "C -1.80 3.88 0.00", "C 1.80 -3.88 0.00", "N 0.51 -1.81 0.00", "C 1.73 -2.44 -0.01", "N 1.82 0.46 0.00", "C 2.98 -0.28 -0.01", "C 0.65 2.54 0.00", "C 1.88 1.83 0.00", "C -0.60 4.63 0.00", "C 0.64 3.94 0.00", "C 2.96 -1.71 -0.01", "C 4.26 0.38 0.00", "C 3.09 2.52 0.00", "C -4.26 -0.38 0.00", "C -3.09 -2.52 0.00", "C -2.98 0.28 0.01", "N -1.82 -0.46 0.01", "C -2.96 1.71 0.01", "C -0.64 -3.94 0.00", "C 0.60 -4.63 0.00", "C -1.88 -1.83 0.00", "C -0.65 -2.54 0.00"]}, "run_times": ["relaxation with r²SCAN+rVV10 in our DFT code (2 atoms): 4 s on 8 vCPUs (AMD EPYC).", "starting structures, relaxed by the learned potential PET-MAD-S 1.6 (70 atoms): 80 s on 4 vCPUs (AMD EPYC).", "r²SCAN+rVV10 relaxations in our DFT code, with searches for lower electronic states, 8 runs (70 to 71 atoms): 123 to 953 s each on 16 vCPUs (AMD EPYC).", "a search for resting places and paths, by the learned potential PET-MAD-S 1.6 (71 atoms): 102 s on 8 vCPUs (Intel Xeon).", "single points in our DFT code, with searches for lower electronic states, by r²SCAN+rVV10, rev-vdW-DF2, RPBE, 3 runs (1 to 71 atoms): 174 to 1,098 s each on 16 vCPUs (AMD EPYC).", "HSE06+rVV10 single point in our DFT code, started from r²SCAN+rVV10's, with searches for lower electronic states, 3 runs (1 to 71 atoms): 36 to 56 s each on one H200.", "r²SCAN+rVV10 relaxation of the solid metal in our DFT code (2 atoms): 12 s on 8 vCPUs (AMD EPYC)."]}